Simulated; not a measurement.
{"formula": "Ba2TeS", "space_group": "P4/mmm", "property": "band gap", "method": {"name": "HSE06, without phonons or spin–orbit coupling, but for the values that name the coupling", "program": "dft", "known_error": "In our tests on 150 semiconductors to which it gave 1 to 4 eV, HSE06 missed the measured gap by 0.3 eV on average, and was up to about 1 eV too narrow in ionic ones."}, "notes": ["The change that spin–orbit coupling makes to the gap is from HSE06 made self-consistent with it.", "In our tests on 16 gaps under 4 eV, HSE06 with the coupling was 0.2 eV narrower than measured on average, and it can be 1 eV narrower in an ionic crystal."], "caution": "The crystal's structure or ground state is in some doubt; see the notes after the results.", "structure": {"cell": {"a": 4.764, "c": 6.744}, "sites": [["Ba", "1a", 0, 0, 0], ["Ba", "1d", 0.5, 0.5, 0.5], ["Te", "1b", 0, 0, 0.5], ["S", "1c", 0.5, 0.5, 0]], "relaxed_in": "r²SCAN+rVV10", "starting_structure": "a calculated one from the Open Quantum Materials Database"}, "values": {"band_gap_eV": 2.5, "gap_type": "direct", "valence_top_at": "Γ", "conduction_bottom_at": "Γ", "least_direct_gap_eV": 2.5, "band_gap_with_spin_orbit_eV": 2.22, "least_direct_gap_with_spin_orbit_eV": 2.22}, "ground_state": {"method": "r²SCAN+rVV10", "program": "dft", "energy_above_hull_meV_per_atom": 93, "band_gap_eV": 2.06, "band_gap_with_spin_orbit_eV": 1.81, "magnetic_order": "none"}, "notes_on_the_results": {"notes": ["The remaining notes are on the crystal's structure and ground state.", "Another structure of this formula, one from Alexandria in space group R-3m, lies 62 meV per atom below the crystal."]}, "run_times": {"this_property": ["HSE06 single point, 2 runs (4 atoms): 6 s (32 k-points) and 7 s (64 k-points) on 16 vCPUs.", "HSE06+SOC single point (4 atoms, 32 k-points): 28 s on 16 vCPUs (Intel Xeon).", "Together these used 11 vCPU-minutes."]}}